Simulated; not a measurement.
{"series": "the reactions of one O vacancy (at O221, a vacancy of O) in a stack of amorphous HfO₂ on amorphous InGa₃Zn₂O₈, by the reagent", "what_changes": "the reagent", "about": "These values are gathered from the members' own records, and the series may have further members that aren't given here. A pair of members is compared in the methods that have both. The methods disagree on it if two put it in opposite orders, each by more than any stated margin, and it's otherwise too close to tell if one is within that margin. Signs are counted likewise. A percentage is null where the mean size is within the margin. Agreement between methods doesn't show that they're right.", "quantities": [{"quantity": "the barrier from the start, in eV", "methods_and_checks": ["Plane-wave PAW DFT, with waves that fade out about a cutoff of 510 eV and end at 561, the one k-point (¼, ¼, ¼) and 0.01 eV of Gaussian smearing. A learned potential proposed each route, and r²SCAN and HSE06 each relaxed its ends and its elastic band, unless a member's note says otherwise. The other hybrids are single points on HSE06's path, and the other functionals on r²SCAN's. Each member has its own lowest route, so the partner atoms can differ, as well as what the series changes. A route has a start and an end. Each is this route's own local minimum, with the reactants or the products side by side, and their lowest form can lie well under it. Against 10 measured activation energies of H₂'s reaction with dangling bonds and of the H's loss, with zero-point terms, HSE06 was 0.35 eV off on average (16% of their size). That missed our marks, but beat predicting no change between like cases. The others' mean misses were: HISS 0.36 eV (17%), r²SCAN 0.39 eV (18%). At the Si and Ge of a channel, its barriers counted from H₂ in the gas were on average 0.33 eV too low (21%), and its energies to free an H atom 0.48 eV too high (18%). Some of the measured barriers count from H₂ dissolved in the oxide, which could move that first error by 0.1 eV (6%) either way. Those are all in Si, SiGe, SiC or SiO₂, and no other material's, passivant's or step's energy was checked."], "members": [{"member": "H that leaves", "note": "The step is H in the O vacancy → the vacancy + H on a nearby anion, in a cell of charge +1. In HSE06 and r²SCAN an atom over 5 Å away moves by over 0.4 Å between the ends, so the energies may include a change in the stack itself.", "HSE06": 2.62, "HISS": 2.83, "r²SCAN": 2.57}, {"member": "a proton that strips its H", "note": "The step is H in the O vacancy + H on a nearby anion → the vacancy + H₂, in a cell of charge +2.", "HSE06": 0.73, "HISS": 0.86, "r²SCAN": 0.61}], "agreement": {"margin": 0.05, "all methods": {"on_each_member's_sign": {"agree": 2, "disagree": 0}, "on_each_pair's_order": {"agree": 1, "disagree": 0}}, "HISS against HSE06": {"on_each_member's_sign": {"agree": 2, "disagree": 0}, "on_each_pair's_order": {"agree": 1, "disagree": 0}, "mean_difference": 0.17, "mean_absolute_difference_as_percent_of_the_mean_size": 10.1, "mean_absolute_difference_in_changes_between_members_as_percent_of_their_mean_size": 4.2}, "r²SCAN against HSE06": {"on_each_member's_sign": {"agree": 2, "disagree": 0}, "on_each_pair's_order": {"agree": 1, "disagree": 0}, "mean_difference": -0.085, "mean_absolute_difference_as_percent_of_the_mean_size": 5.1, "mean_absolute_difference_in_changes_between_members_as_percent_of_their_mean_size": 3.7}}}]}